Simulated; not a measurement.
{"formula": "RhGe13Si17P", "space_group": "P1", "property": "relaxed structure and formation energy", "method": {"name": "r²SCAN", "program": "dft", "known_error": "On alloys and other crystals with few anions or none in our tests, it missed measured formation enthalpies by 0.05 eV per atom and volumes by 1.5% on average. Its competing phases and elements may have used any of our builds. Put on one zero, their energies agreed within 0.13 meV per atom in nine of ten, but about one magnetic run in fifty ended in another state."}, "notes": ["A learned potential took the relaxation's first steps, and DFT finished it. No distortion of lower symmetry was looked for, except any that an order of spins or orbitals brings, so the crystal may be unstable against one.", "The hull is built from a list of measured and predicted phases of these elements, in the same method. Most of those were relaxed by a learned potential and then loosely by DFT, which in a few left the potential's cell as it was.", "In our tests the cohesive energies of 22 transition metals missed by 0.4 eV per atom on average, and a compound carries its elements' errors in proportion.", "A label such as Ge1 counts that element's sites, in the structure's order.", "Our list of phases has no other structure of this formula, so none was compared."], "caution": "Some of these results are doubtful; see the notes after them.", "values": {"formation_energy_eV_per_atom": 0.004, "energy_above_hull_meV_per_atom": 76, "cohesive_energy_eV_per_atom": 4.33, "band_gap_eV": 0.0, "states_at_fermi_level_per_eV_per_atom": 0.02, "unenhanced_sommerfeld_coefficient_mJ_per_K2_per_mol_of_atoms": 0.05, "density_g_per_cm3": 3.86, "volume_Å3_per_atom": 20.89, "magnetic_order": "none", "dimensions_of_bonding": 3, "is_polar": true, "nearest_neighbours_Å": {"Rh–Si": 2.28, "Rh–P": 2.3, "Si–P": 2.31, "Si–Si": 2.33, "Ge–P": 2.34, "Ge–Si": 2.38, "Rh–Ge": 2.39}, "neighbours": {"Rh": "2 Si at 2.28 Å, 1 P at 2.30 Å and 1 Ge at 2.39 Å [RhSi₂PGe, with angles of 95 to 133°]", "Ge1, Ge7, Ge12 and Ge13": "3 Si at 2.38 to 2.43 Å and 1 Ge at 2.44 to 2.45 Å", "Ge2, Ge4 and Ge11": "2 Si at 2.38 to 2.41 Å and 2 Ge at 2.43 to 2.47 Å", "Ge3 and Ge6": "3 Ge at 2.42 to 2.44 Å and 1 Si at 2.40 to 2.43 Å", "Ge5": "1 Rh at 2.39 Å, 1 Si at 2.42 Å and 2 Ge at 2.45 and 2.47 Å", "Ge8 and Ge9": "1 P at 2.34 to 2.36 Å, 1 Si at 2.40 to 2.41 Å and 2 Ge at 2.43 to 2.45 Å", "Ge10": "4 Si at 2.39 to 2.43 Å [tetrahedron]", "Si1, Si4, Si8 and Si16": "3 Si at 2.34 to 2.40 Å and 1 Ge at 2.38 to 2.43 Å", "Si2, Si12, Si14 and Si15": "1 Si at 2.34 to 2.38 Å and 3 Ge at 2.39 to 2.42 Å", "Si3": "4 Si (1 at 2.35, 1 at 2.38 and 2 at 2.39 Å) [tetrahedron, angles 105 to 112°]", "Si5, Si7, Si11 and Si17": "2 Si at 2.34 to 2.39 Å and 2 Ge at 2.38 to 2.42 Å", "Si6": "1 Rh at 2.28 Å and 3 Si (2 at 2.38 and 1 at 2.40 Å)", "Si9": "1 Rh at 2.28 Å, 2 Si at 2.33 and 2.39 Å and 1 Ge at 2.43 Å", "Si10": "1 P at 2.31 Å, 2 Si at 2.38 Å and 1 Ge at 2.40 Å", "Si13": "3 Si (1 at 2.33 and 2 at 2.34 Å) and 1 Ge at 2.38 Å", "P": "1 Rh at 2.30 Å, 1 Si at 2.31 Å and 2 Ge at 2.34 and 2.36 Å [PRhSiGe₂ tetrahedron, angles 102 to 120°]"}, "lowest_mixture_of_other_formulas": [{"formula": "Si", "share_of_atoms": 0.472}, {"formula": "Ge", "share_of_atoms": 0.406}, {"formula": "RhSi3P3", "space_group": "Cm", "share_of_atoms": 0.073, "formation_energy_eV_per_atom": -0.495, "structure_is_from": "our own calculations"}, {"formula": "Rh3Si4", "space_group": "Pnma", "share_of_atoms": 0.049, "formation_energy_eV_per_atom": -0.739, "structure_is_from": "the Materials Project"}], "energy_above_that_mixture_meV_per_atom": 76}, "structure": {"cell": {"a": 6.791, "b": 10.235, "c": 10.226, "alpha": 81.72, "beta": 72.14, "gamma": 84.31}, "sites": [["Rh", "1a", -0.0054, -0.0044, -0.0104], ["Ge", "1a", 0.0297, 0.5117, 0.4957], ["Ge", "1a", 0.0244, 0.3807, 0.8818], ["Ge", "1a", 0.0391, 0.1243, 0.64], ["Ge", "1a", 0.141, 0.0864, 0.397], ["Ge", "1a", 0.1362, 0.1883, 0.0225], ["Ge", "1a", 0.1625, 0.3376, 0.6419], ["Ge", "1a", 0.5265, 0.6959, 0.4398], ["Ge", "1a", 0.5174, 0.0704, 0.321], ["Ge", "1a", 0.5156, 0.1918, 0.9488], ["Ge", "1a", 0.532, 0.5731, 0.8168], ["Ge", "1a", 0.6605, 0.1443, 0.7093], ["Ge", "1a", 0.6535, 0.2804, 0.3311], ["Ge", "1a", 0.6577, 0.6545, 0.1977], ["Si", "1a", 0.0335, 0.8827, 0.3623], ["Si", "1a", 0.0249, 0.2607, 0.2506], ["Si", "1a", 0.0387, 0.7595, 0.7501], ["Si", "1a", 0.0341, 0.6412, 0.1187], ["Si", "1a", 0.1535, 0.7181, 0.5131], ["Si", "1a", 0.1551, 0.8512, 0.122], ["Si", "1a", 0.157, 0.5871, 0.8913], ["Si", "1a", 0.1556, 0.4657, 0.258], ["Si", "1a", 0.1916, 0.9517, 0.7743], ["Si", "1a", 0.5237, 0.831, 0.061], ["Si", "1a", 0.5229, 0.4502, 0.1869], ["Si", "1a", 0.5345, 0.3219, 0.5692], ["Si", "1a", 0.55, 0.9396, 0.6796], ["Si", "1a", 0.6571, 0.5238, 0.5811], ["Si", "1a", 0.6512, 0.3972, 0.9599], ["Si", "1a", 0.6707, 0.7793, 0.8296], ["Si", "1a", 0.6693, 0.8963, 0.4488], ["P", "1a", 0.643, 0.0242, 0.0916]], "relaxed_in": "r²SCAN", "before_relaxation": {"source": "a calculated one from the Open Quantum Materials Database", "space_group": "P1", "cell": {"a": 6.86, "b": 10.316, "c": 10.32, "alpha": 81.73, "beta": 71.64, "gamma": 83.79}, "sites": [["Rh", "1a", 0, 0, 0], ["Ge", "1a", 0.0292, 0.5136, 0.4962], ["Ge", "1a", 0.0317, 0.3831, 0.8819], ["Ge", "1a", 0.0391, 0.1241, 0.6376], ["Ge", "1a", 0.1483, 0.0853, 0.3936], ["Ge", "1a", 0.1517, 0.1913, 0.0214], ["Ge", "1a", 0.1621, 0.3377, 0.641], ["Ge", "1a", 0.5251, 0.696, 0.4416], ["Ge", "1a", 0.5274, 0.0672, 0.3158], ["Ge", "1a", 0.5308, 0.1931, 0.9457], ["Ge", "1a", 0.5321, 0.5727, 0.816], ["Ge", "1a", 0.6594, 0.1437, 0.7053], ["Ge", "1a", 0.6597, 0.2788, 0.3273], ["Ge", "1a", 0.6604, 0.6536, 0.1984], ["Si", "1a", 0.0317, 0.8816, 0.3674], ["Si", "1a", 0.0325, 0.2623, 0.2504], ["Si", "1a", 0.0326, 0.7621, 0.7536], ["Si", "1a", 0.0371, 0.6408, 0.1201], ["Si", "1a", 0.1514, 0.7189, 0.5175], ["Si", "1a", 0.155, 0.8479, 0.1284], ["Si", "1a", 0.1569, 0.5906, 0.8918], ["Si", "1a", 0.16, 0.4665, 0.2584], ["Si", "1a", 0.1771, 0.9542, 0.7806], ["Si", "1a", 0.5214, 0.8271, 0.0611], ["Si", "1a", 0.5266, 0.4502, 0.1863], ["Si", "1a", 0.5346, 0.3217, 0.5659], ["Si", "1a", 0.5376, 0.9404, 0.6835], ["Si", "1a", 0.656, 0.5221, 0.5802], ["Si", "1a", 0.6583, 0.3989, 0.9594], ["Si", "1a", 0.665, 0.7795, 0.829], ["Si", "1a", 0.6672, 0.8953, 0.4525], ["P", "1a", 0.6463, 0.017, 0.0859]]}}, "notes_on_the_results": {"notes": ["The states at the Fermi level are averaged over about 0.1 eV. Its bands overlap so little that this average may be what gives it most of them, so they and the Sommerfeld coefficient are only rough.", "The formation energy is relative to fcc Rh, diamond Ge, diamond Si and black P (measured enthalpies usually start from red P or else from white P, which lies higher).", "No lower state came from starting with parallel or opposed spins.", "It has no gap, as the valence and conduction bands overlap, by at least 0.03 eV.", "Its bands, in r²SCAN, touch or overlap only slightly, and that functional can close a real gap."]}, "run_times": {"relaxation_and_ground_state": ["The learned potential PET-MAD, first guess at the structure, which DFT may not use (32 atoms): 19 s on 4 vCPUs (AMD EPYC).", "r²SCAN single point, 10 runs: from 27 s (32 atoms, 60 k-points, light settings) to 88 s (32 atoms, 144 k-points) on 16 vCPUs, summing to 8.5 min.", "r²SCAN relaxation (32 atoms, 60 k-points, 8 steps): 2.1 min on 16 vCPUs (Intel Xeon).", "r²SCAN single point with band energies, 2 runs (32 atoms, 72 k-points): 34 s (bands at 14 k-points) and 3.1 min (bands at 214 k-points) on 16 vCPUs.", "Together these used 3.8 vCPU-hours."]}}